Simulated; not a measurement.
{"formula": "Ce4Mg5Ge6", "space_group": "Cmc2_1", "property": "a calculation that gave no result", "of": {"calculation": "relaxation and ground state"}, "method": {"name": "r²SCAN", "program": "dft"}, "structure": {"cell": {"a": 4.507, "b": 20.135, "c": 16.145}, "sites": [["Ce", "4a", 0, 0.0138, 0], ["Ce", "4a", 0, 0.0328, 0.2623], ["Ce", "4a", 0, 0.165, 0.8016], ["Ce", "4a", 0, 0.1753, 0.4419], ["Mg", "4a", 0, 0.155, 0.1224], ["Mg", "4a", 0, 0.3022, 0.1193], ["Mg", "4a", 0, 0.3402, 0.7658], ["Mg", "4a", 0, 0.3498, 0.4789], ["Mg", "4a", 0, 0.4415, 0.1682], ["Ge", "4a", 0, 0.1133, 0.6181], ["Ge", "4a", 0, 0.225, 0.9788], ["Ge", "4a", 0, 0.2312, 0.2637], ["Ge", "4a", 0, 0.4279, 0.6256], ["Ge", "4a", 0, 0.4333, 0.8999], ["Ge", "4a", 0, 0.4446, 0.35]], "relaxed_in": null, "starting_structure": "a calculated one from the Open Quantum Materials Database"}, "notes_on_the_results": {"notes": ["It was stopped before it finished."]}, "run_times": {"relaxation_and_ground_state": ["The learned potential PET-MAD, first guess at the structure, which DFT may not use (30 atoms): 12 s on 4 vCPUs (AMD EPYC).", "r²SCAN single point, 20 runs (spin-polarised): from 5.8 min to 37 min (both of those: 30 atoms, 81 k-points, light settings) on 16 vCPUs (AMD EPYC), summing to 6.6 h.", "r²SCAN single point, 20 runs (spin-polarised, light settings): from 6.3 min (30 atoms, 81 k-points) to 93 min (60 atoms, 40 k-points) on 32 vCPUs (AMD EPYC), summing to 10 h.", "r²SCAN relaxation, with its SCF unconverged, 2 runs (30 atoms, spin-polarised): 19 min (81 k-points) and 23 min (144 k-points) on 16 vCPUs (AMD EPYC).", "r²SCAN relaxation, 2 runs (30 atoms, spin-polarised): 53 min (81 k-points, 6 steps) and 81 min (144 k-points, 4 steps) on 32 vCPUs (AMD EPYC).", "r²SCAN single point (30 atoms, 81 k-points, light settings): 23 s on 16 vCPUs (AMD EPYC).", "r²SCAN single point, with its SCF unconverged, 15 runs (spin-polarised, light settings): from 11 min (30 atoms, 81 k-points) to 61 min (60 atoms, 40 k-points) on 16 vCPUs (AMD EPYC), summing to 10 h.", "r²SCAN single point, stopped by an error, 2 runs (60 atoms, 40 k-points, spin-polarised, light settings): 36 to 45 min each on 16 vCPUs (AMD EPYC).", "Together these used 693 vCPU-hours."]}}